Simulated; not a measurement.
{"material": "BaAg2Ge2", "space_group": "I4/mmm (139)", "method": "Plane-wave PAW DFT in our DFT code, on a perfect, fully ordered crystal, which may really be disordered, or stable only at another pressure or temperature. The main method, r²SCAN, relaxed it at 0 K within its space group, and searched its primitive cell for a lower electronic or magnetic state. Its Fermi surface is in r²SCAN, PBEsol, LAK (the meta-GGA of Lebeda, Aschebrock and Kümmel), HSE06 and r²SCAN with spin–orbit coupling, all from that structure and any moments, with no further search. Spin–orbit coupling is left out unless it's named. The interpolated bands were cut into sheets at a row of energies, for a thermal mean at 295 K, and Chambers's formula was summed over the electrons' semiclassical orbits on them, without magnetic breakdown. Except in any section on phonons, the scattering isn't calculated. Every state is assumed to have either the same mean free path λ or the same relaxation time, whose size then cancels from the weak-field Hall coefficient.", "definitions": "The Hall tensor R is that of E = (R B) × J, and is negative for electrons. Its mean is a third of its trace. The Hall density is 1/|eR|, from that mean, and counts the carriers only for a single round pocket. ρλ is the resistivity times an equal path, and its mean is that of the mean conductivity. The Hall mobility is the size of the mean R over the mean resistivity, so in an anisotropic metal it mixes directions. It's left out where the anisotropy is extreme, or puts it above the mobility for every choice of axes. The ballistic conductance is per area of the named plane. x lies along a, y in the plane of a and b, and z at right angles to both.", "tests": "Our tests, as shares of a Hall tensor's largest component (or of 0.5e-10 m³/C, if that is more), for assumed scattering: in the main method, finer meshes and sheets moved about 4,000 metals' tensors at 0 K by a median 0.3%, about one in 100 by over 10%, and the worst by 56%. Our own sum over the triangles stands in for the orbits where the usual sheets failed, where ρλ differs over tenfold between directions, or where the tensors at 0 and 295 K lie very far apart. In PBEsol, VASP with BoltzTraP2 repeated 131 cells of up to 8 atoms within a median 2.5% for equal paths and 5% for equal times, though a tenth were over about 20% off, and the worst 73%. The finer settings moved the mean transverse magnetoresistance at 100 T nm by a median 0.3% of itself and up to 20%, where it's over 0.001%. HSE06's k-mesh is twice as coarse as the others', and neither it nor the phonons' meshes were tested.", "lab_check": "Our Hall coefficients missed their lab check, which was fixed beforehand for equal paths. In 15 nonmagnetic compounds at room temperature, two of them silicides and none an aluminide, the main method's differed from the measured ones by a median 59%, with one sign wrong, and 5 of 14 elements' signs were wrong too. For equal times the compounds' differed by 57%, with no sign wrong. With the phonons' own scattering they differed by 39%, with no sign wrong, in the 14 that gave a value. Most of the measurements are of films or were read off figures, and three doubtful ones were left out. Other studies of three of our worst misses, which we looked for only afterwards, differ from those used by up to tenfold and lie nearer to ours, so these figures may overstate our errors up to twofold.", "series": ["Crystals in I4/mmm with 2 Ag, 2 Ge and 1 X in the primitive cell: Hall coefficients", "Crystals in I4/mmm with 1 Ba, 2 Ge and 2 X in the primitive cell: Hall coefficients", "Crystals in I4/mmm with 2 Ag, 1 Ba and 2 X in the primitive cell: Hall coefficients"], "doubts": ["Some of these results are doubtful; see the notes after them."], "with_the_phonons'_scattering": "Its phonons weren't calculated, so its stability is unchecked too.", "Hall_coefficient_at_295_K_for_assumed_scattering_1e-10_m3_C": {"r²SCAN": {"equal_mean_free_paths": {"field along a": 0.533, "field along c": -0.104, "mean": 0.321}, "equal_relaxation_times": {"field along a": 0.419, "field along c": -0.517, "mean": 0.107}}, "PBEsol": {"equal_mean_free_paths": {"field along a": 0.545, "field along c": -0.208, "mean": 0.294}, "equal_relaxation_times": {"field along a": 0.885, "field along c": -0.388, "mean": 0.46}}, "LAK": {"equal_mean_free_paths": {"field along a": 0.466, "field along c": -0.007, "mean": 0.309}, "equal_relaxation_times": {"field along a": 0.111, "field along c": -0.485, "mean": -0.087}}, "HSE06": {"equal_mean_free_paths": {"field along a": 0.493, "field along c": -0.015, "mean": 0.323}, "equal_relaxation_times": {"field along a": 0.256, "field along c": -0.436, "mean": 0.025}}, "r²SCAN with spin–orbit coupling": {"equal_mean_free_paths": {"field along a": 0.549, "field along c": -0.125, "mean": 0.325}, "equal_relaxation_times": {"field along a": 0.458, "field along c": -0.487, "mean": 0.143}}}, "its_mean_for_equal_paths": {"sign": "All 5 methods with a value have it positive, though they share that assumption.", "range_across_methods_1e-10_m3_C": 0.031, "as_percent_of_their_mean_size": 9.9, "equal_times_give_the_opposite_sign_in": ["LAK"]}, "from_that_mean": {"r²SCAN": {"sign": "as of holes", "Hall_density_1e22_per_cm3": 19.5, "Hall_density_per_atom": 4.47, "Hall_mobility_for_each_nm_of_path_cm2_V_s": 0.209}, "PBEsol": {"sign": "as of holes", "Hall_density_1e22_per_cm3": 21.2, "Hall_density_per_atom": 4.87, "Hall_mobility_for_each_nm_of_path_cm2_V_s": 0.194}, "HSE06": {"sign": "as of holes", "Hall_density_1e22_per_cm3": 19.3, "Hall_density_per_atom": 4.44, "Hall_mobility_for_each_nm_of_path_cm2_V_s": 0.21}, "r²SCAN with spin–orbit coupling": {"sign": "as of holes", "Hall_density_1e22_per_cm3": 19.2, "Hall_density_per_atom": 4.42, "Hall_mobility_for_each_nm_of_path_cm2_V_s": 0.212}}, "by_band_in_r²SCAN_for_equal_paths": {"about": "The bands near the Fermi level, upwards in energy, but for those with next to no part. Two that a screw axis sticks together on a face of the zone count as one.", "bands": [{"percent_of_the_conductivity": 7.4, "part_of_the_mean_Hall_coefficient_1e-10_m3_C": 0.712}, {"percent_of_the_conductivity": 49.4, "part_of_the_mean_Hall_coefficient_1e-10_m3_C": 1.04}, {"percent_of_the_conductivity": 43.1, "part_of_the_mean_Hall_coefficient_1e-10_m3_C": -1.43}]}, "magnetoresistance": {"about": "The rise of the resistivity in a field, in % and to no finer than 0.001, for equal paths. It depends only on the field times the path. A mean is over fields and currents along x, y and z. These values have no lab check.", "transverse_mean": {"r²SCAN": {"100 T nm": 0.68, "1000 T nm": 25.0}, "PBEsol": {"100 T nm": 0.78, "1000 T nm": 26.0}, "LAK": {"100 T nm": 0.62, "1000 T nm": 25.0}, "HSE06": {"100 T nm": 0.65, "1000 T nm": 25.0}, "r²SCAN with spin–orbit coupling": {"100 T nm": 0.67, "1000 T nm": 25.0}}, "longitudinal_mean": {"r²SCAN": {"100 T nm": 0.28, "1000 T nm": 10.0}, "PBEsol": {"100 T nm": 0.33, "1000 T nm": 10.0}, "LAK": {"100 T nm": 0.26, "1000 T nm": 10.0}, "HSE06": {"100 T nm": 0.28, "1000 T nm": 10.0}, "r²SCAN with spin–orbit coupling": {"100 T nm": 0.27, "1000 T nm": 10.0}}, "in_r²SCAN_at_100_T_nm": {"field along x": {"current along x": 0.31, "current along y": 0.49, "current along z": 1.3}, "field along y": {"current along x": 0.49, "current along y": 0.31, "current along z": 1.3}, "field along z": {"current along x": 0.29, "current along y": 0.29, "current along z": 0.23}}}, "Fermi_surface": {"r²SCAN": {"rho_lambda_1e-16_ohm_m2": {"along a": 18.3, "along c": 11.5, "mean": 15.3}, "mean_speed_1e5_m_s": 8.36, "ballistic_conductance_1e15_S_m2": {"(001)": 0.579, "(100)": 0.441, "(110)": 0.432, "(101)": 0.465, "(111)": 0.449}}, "PBEsol": {"rho_lambda_1e-16_ohm_m2": {"along a": 18.5, "along c": 11.1, "mean": 15.2}, "mean_speed_1e5_m_s": 8.26, "ballistic_conductance_1e15_S_m2": {"(001)": 0.596, "(100)": 0.439, "(110)": 0.431, "(101)": 0.467, "(111)": 0.449}}, "LAK": {"rho_lambda_1e-16_ohm_m2": {"along a": 18.2, "along c": 12.0, "mean": 15.5}, "mean_speed_1e5_m_s": 8.16, "ballistic_conductance_1e15_S_m2": {"(001)": 0.558, "(100)": 0.439, "(110)": 0.432, "(101)": 0.462, "(111)": 0.447}}, "HSE06": {"rho_lambda_1e-16_ohm_m2": {"along a": 18.3, "along c": 11.7, "mean": 15.4}, "mean_speed_1e5_m_s": 9.25, "ballistic_conductance_1e15_S_m2": {"(001)": 0.573, "(100)": 0.441, "(110)": 0.432, "(101)": 0.464, "(111)": 0.448}}, "r²SCAN with spin–orbit coupling": {"rho_lambda_1e-16_ohm_m2": {"along a": 18.3, "along c": 11.6, "mean": 15.3}, "mean_speed_1e5_m_s": 8.34, "ballistic_conductance_1e15_S_m2": {"(001)": 0.577, "(100)": 0.441, "(110)": 0.432, "(101)": 0.465, "(111)": 0.448}}}, "at_0_K": {"Hall_coefficient_1e-10_m3_C": {"r²SCAN": {"equal_mean_free_paths": {"field along a": 0.534, "field along c": -0.103, "mean": 0.322}, "equal_relaxation_times": {"field along a": 0.417, "field along c": -0.522, "mean": 0.104}}}, "largest_change_of_a_component_with_finer_meshes_and_sheets_in_r²SCAN": {"equal_mean_free_paths": {"1e-10_m3_C": 0.001, "percent_of_the_largest_component": 0.2}, "equal_relaxation_times": {"1e-10_m3_C": 0.001, "percent_of_the_largest_component": 0.2}}}, "copper_calculated_likewise": {"Hall_coefficient_at_295_K_1e-10_m3_C": {"with_the_phonons'_scattering": {"r²SCAN": -0.399, "PBEsol": -0.389, "RPBE": -0.477}, "equal_mean_free_paths": {"r²SCAN": -0.357, "PBEsol": -0.358, "LAK": -0.35, "HSE06": -0.375}, "equal_relaxation_times": {"r²SCAN": -0.452, "PBEsol": -0.453, "LAK": -0.444, "HSE06": -0.472}}, "transverse_magnetoresistance_at_100_T_nm_percent": {"r²SCAN": 0.027, "PBEsol": 0.027, "LAK": 0.027, "HSE06": 0.028}}, "structure_in_r²SCAN": {"conventional_cell": {"lengths_A": [4.6316, 4.6316, 10.7167], "angles_deg": [90.0, 90.0, 90.0]}, "primitive_vectors_A": [[-2.3158, 2.3158, 5.3584], [2.3158, -2.3158, 5.3584], [2.3158, 2.3158, -5.3584]], "fractional_sites": [["Ba", 0.0, 0.0, 0.0], ["Ag", 0.75, 0.25, 0.5], ["Ag", 0.25, 0.75, 0.5], ["Ge", 0.3829, 0.3829, 0.0], ["Ge", 0.6171, 0.6171, 0.0]]}, "notes_on_the_results": {"doubts": ["In HSE06 the program warned of a possible lower state, with a gap or unpaired spins, though true metals can get that warning too. None was searched for.", "In r²SCAN its bands' parts of the mean Hall coefficient for equal paths nearly cancel, so unequal scattering could change even its sign."]}, "run_times": ["r²SCAN relaxation of the crystal, with a search for lower electronic states, in our DFT code (5 atoms): 223 s on 32 vCPUs (AMD EPYC).", "r²SCAN Fermi sheets at 295 K, with their orbits in a magnetic field, in our DFT code (5 atoms): 178 s on 16 vCPUs (Intel Xeon).", "r²SCAN Fermi sheets at 0 K, with their orbits in a magnetic field, in our DFT code, 2 runs (5 atoms): 25 to 71 s each on 16 vCPUs (AMD EPYC, Intel Xeon).", "PBEsol Fermi sheets at 295 K, with their orbits in a magnetic field, in our DFT code (5 atoms): 125 s on 16 vCPUs (Intel Xeon).", "LAK Fermi sheets at 295 K, with their orbits in a magnetic field, in our DFT code (5 atoms): 53 s on 16 vCPUs (AMD EPYC).", "HSE06 Fermi sheets at 295 K, with their orbits in a magnetic field, in our DFT code (5 atoms): 210 s on 16 vCPUs (Intel Xeon).", "r²SCAN with spin–orbit coupling Fermi sheets at 295 K, with their orbits in a magnetic field, in our DFT code (5 atoms): 91 s on 16 vCPUs (AMD EPYC)."]}